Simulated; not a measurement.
{"formula": "Y2Fe5Co12", "space_group": "R-3m", "property": "magnetic ground state among collinear orders", "method": {"name": "r²SCAN", "program": "dft", "known_error": "On metals of V to Ni other than oxides and halides in our tests, it told rightly whether a magnet has a net moment or is an antiferromagnet in 82 of 96, made strong magnets' net moments 14% too large on average, and gave moments to 13 of 22 that have no magnetic order. Its competing phases and elements may have used any of our builds. Put on one zero, their energies agreed within 0.13 meV per atom in nine of ten, but about one magnetic run in fifty ended in another state."}, "notes": ["The moments are spins alone, and a site's is that within a sphere whose radius is about 0.4 of its atom's shortest bond.", "A label such as Fe1 counts that element's sites, in the structure's order.", "Moments that are too large can reverse the polarisation's sign, as they do in iron.", "r²SCAN puts the magnetic metals Cr, Fe and Co too low in energy beside many of their compounds, so one that has been made can seem unstable, most of all where that element is among its competing phases.", "In our tests r²SCAN made most magnetic metals' net moments too large, a few by over half. A weak moment can be several times too large, and even a large one may not be real."], "caution": "Some of these results are doubtful; see the notes after them.", "structure": {"cell": {"a": 8.349, "c": 12.221}, "sites": [["Y", "6c", 0, 0, 0.3423], ["Fe", "6c", 0, 0, 0.0952], ["Fe", "9d", 0.5, 0, 0.5], ["Co", "18f", 0.2889, 0, 0], ["Co", "18h", 0.1664, 0.8336, 0.4906]], "relaxed_in": "r²SCAN", "starting_structure": "a calculated one from the Alexandria database"}, "values": {"magnetic_order": "ferromagnetic", "kind_of_order_is_decided_in_this_method": true, "net_moment_μB_per_formula_unit": 32.96, "magnetisation_T": 1.56, "site_moments_μB": {"Y": -0.31, "Fe1": 2.88, "Fe2": 2.76, "Co1": 1.88, "Co2": 1.89}, "spin_polarisation_at_fermi_level_percent": -63, "list_of_orders": [{"order": "parallel spins", "energy_meV_per_magnetic_atom": 0}, {"order": "spins opposed in none of the Fe1–Fe1 pairs at 2.33 Å, none of the Co1–Fe2 pairs at 2.39 Å, none of the Co2–Fe2 pairs at 2.41 Å and all of the Fe1–Fe2 pairs at 2.56 Å", "energy_meV_per_magnetic_atom": 129}, {"order": "spins opposed in all of the Fe1–Fe1 pairs at 2.33 Å, half of the Co1–Fe2 pairs at 2.39 Å, none of the Co2–Fe2 pairs at 2.41 Å and none of the Fe1–Fe2 pairs at 2.56 Å", "energy_meV_per_magnetic_atom": 236}, {"order": "Co opposed to Fe (spins opposed in none of the Fe1–Fe1 pairs at 2.33 Å, all of the Co1–Fe2 pairs at 2.39 Å, all of the Co2–Fe2 pairs at 2.41 Å and none of the Fe1–Fe2 pairs at 2.56 Å)", "energy_meV_per_magnetic_atom": 311}]}, "ground_state": {"method": "r²SCAN", "program": "dft", "energy_above_hull_meV_per_atom": 85}, "notes_on_the_results": {"notes": ["By their coarse meshes of k-points, the list's energies can be several meV off.", "The polarisation is averaged over about 0.1 eV, and is negative since it favours the minority spin.", "The opposed moments on Y are too small to count in the order's name, and over 0.5 μB they would make it ferrimagnetic.", "This is the lowest state found from 13 collinear starts. The list's distances and energies, per Fe or Co atom, are from rougher runs with fewer k-points, on the structure relaxed from parallel spins. With the two compared states relaxed and with the full k-points, the best other state lies 123 meV per Fe or Co atom higher. The list leaves out further states, from +242 up."]}}